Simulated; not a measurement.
{"formula": "C32H34N4O6", "space_group": "P-1", "property": "electric field gradients and quadrupole couplings", "method": {"name": "r²SCAN+rVV10", "program": "dft", "known_error": "In our tests on 74 crystals, 83 quadrupole couplings of various elements lay typically 10% from the measured ones, and within 25% four times in five, though small ones can be far off."}, "notes": ["The gradients are for atoms at rest. Vzz is the tensor's principal value of largest size. A coupling is the size of eQVzz/h, for the isotope's tabulated quadrupole moment Q (Stone, IAEA, INDC(NDS)-0833, 2021). A site's number counts its element's sites in the structure's order.", "Our tests had no ²H, and no ¹⁴N in a molecule. Where water or a CH₃, NH₃ or NH₄ group turns, a measured coupling is an average, and can be far smaller."], "caution": "Some of these results are doubtful; see the notes after them.", "values": {"sites": {"C1": {"Vzz_1e21_V_per_m2": 3.13, "asymmetry": 0.1}, "C2": {"Vzz_1e21_V_per_m2": 3.42, "asymmetry": 0.06}, "C3": {"Vzz_1e21_V_per_m2": 3.21, "asymmetry": 0.11}, "C4": {"Vzz_1e21_V_per_m2": 1.89, "asymmetry": 0.35}, "C5": {"Vzz_1e21_V_per_m2": -3.38, "asymmetry": 0.89}, "C6": {"Vzz_1e21_V_per_m2": 3.33, "asymmetry": 0.31}, "C7": {"Vzz_1e21_V_per_m2": 1.47, "asymmetry": 0.94}, "C8": {"Vzz_1e21_V_per_m2": 4.79, "asymmetry": 0.05}, "C9": {"Vzz_1e21_V_per_m2": 3.22, "asymmetry": 0.69}, "C10": {"Vzz_1e21_V_per_m2": 3.03, "asymmetry": 0.73}, "C11": {"Vzz_1e21_V_per_m2": -3.66, "asymmetry": 0.3}, "C12": {"Vzz_1e21_V_per_m2": 3.6, "asymmetry": 0.13}, "C13": {"Vzz_1e21_V_per_m2": 3.58, "asymmetry": 0.06}, "C14": {"Vzz_1e21_V_per_m2": 1.92, "asymmetry": 0.35}, "C15": {"Vzz_1e21_V_per_m2": -0.83, "asymmetry": 0.61}, "C16": {"Vzz_1e21_V_per_m2": 0.43, "asymmetry": 0.84}, "H1": {"Vzz_1e21_V_per_m2": 2.88, "asymmetry": 0.04, "isotope": "2H", "quadrupole_coupling_size_MHz": 0.199, "highest_NQR_line_MHz": 0.151}, "H2": {"Vzz_1e21_V_per_m2": 2.9, "asymmetry": 0.07, "isotope": "2H", "quadrupole_coupling_size_MHz": 0.2, "highest_NQR_line_MHz": 0.154}, "H3": {"Vzz_1e21_V_per_m2": 2.85, "asymmetry": 0.06, "isotope": "2H", "quadrupole_coupling_size_MHz": 0.197, "highest_NQR_line_MHz": 0.151}, "H4": {"Vzz_1e21_V_per_m2": 2.66, "asymmetry": 0.08, "isotope": "2H", "quadrupole_coupling_size_MHz": 0.184, "highest_NQR_line_MHz": 0.142}, "H5": {"Vzz_1e21_V_per_m2": 2.66, "asymmetry": 0.09, "isotope": "2H", "quadrupole_coupling_size_MHz": 0.184, "highest_NQR_line_MHz": 0.142}, "H6": {"Vzz_1e21_V_per_m2": 2.89, "asymmetry": 0.05, "isotope": "2H", "quadrupole_coupling_size_MHz": 0.2, "highest_NQR_line_MHz": 0.152}, "H7": {"Vzz_1e21_V_per_m2": 2.76, "asymmetry": 0.09, "isotope": "2H", "quadrupole_coupling_size_MHz": 0.191, "highest_NQR_line_MHz": 0.147}, "H8": {"Vzz_1e21_V_per_m2": 2.75, "asymmetry": 0.07, "isotope": "2H", "quadrupole_coupling_size_MHz": 0.19, "highest_NQR_line_MHz": 0.146}, "H9": {"Vzz_1e21_V_per_m2": 2.83, "asymmetry": 0.02, "isotope": "2H", "quadrupole_coupling_size_MHz": 0.196, "highest_NQR_line_MHz": 0.148}, "H10": {"Vzz_1e21_V_per_m2": 2.67, "asymmetry": 0.05, "isotope": "2H", "quadrupole_coupling_size_MHz": 0.184, "highest_NQR_line_MHz": 0.141}, "H11": {"Vzz_1e21_V_per_m2": 2.78, "asymmetry": 0.02, "isotope": "2H", "quadrupole_coupling_size_MHz": 0.192, "highest_NQR_line_MHz": 0.145}, "H12": {"Vzz_1e21_V_per_m2": 2.89, "asymmetry": 0.03, "isotope": "2H", "quadrupole_coupling_size_MHz": 0.2, "highest_NQR_line_MHz": 0.151}, "H13": {"Vzz_1e21_V_per_m2": 2.24, "asymmetry": 0.2, "isotope": "2H", "quadrupole_coupling_size_MHz": 0.155, "highest_NQR_line_MHz": 0.124}, "H14": {"Vzz_1e21_V_per_m2": 2.76, "asymmetry": 0.01, "isotope": "2H", "quadrupole_coupling_size_MHz": 0.19, "highest_NQR_line_MHz": 0.143}, "H15": {"Vzz_1e21_V_per_m2": 2.79, "asymmetry": 0.02, "isotope": "2H", "quadrupole_coupling_size_MHz": 0.193, "highest_NQR_line_MHz": 0.145}, "H16": {"Vzz_1e21_V_per_m2": 2.74, "asymmetry": 0.03, "isotope": "2H", "quadrupole_coupling_size_MHz": 0.189, "highest_NQR_line_MHz": 0.143}, "H17": {"Vzz_1e21_V_per_m2": 2.9, "asymmetry": 0.07, "isotope": "2H", "quadrupole_coupling_size_MHz": 0.2, "highest_NQR_line_MHz": 0.154}, "O1": {"Vzz_1e21_V_per_m2": 15.2, "asymmetry": 0.41, "isotope": "17O", "quadrupole_coupling_size_MHz": 9.41, "highest_NQR_line_MHz": 2.74}, "O2": {"Vzz_1e21_V_per_m2": -14.7, "asymmetry": 0.07, "isotope": "17O", "quadrupole_coupling_size_MHz": 9.08, "highest_NQR_line_MHz": 2.72}, "O3": {"Vzz_1e21_V_per_m2": 14.2, "asymmetry": 0.49, "isotope": "17O", "quadrupole_coupling_size_MHz": 8.78, "highest_NQR_line_MHz": 2.53}, "N1": {"Vzz_1e21_V_per_m2": -8.35, "asymmetry": 0.26, "Vzz_axis": "at 59° to its shortest bond (to C)", "isotope": "14N", "quadrupole_coupling_size_MHz": 4.13, "highest_NQR_line_MHz": 3.37}, "N2": {"Vzz_1e21_V_per_m2": -10.5, "asymmetry": 0.03, "Vzz_axis": "at 40° to its shortest bond (to C)", "isotope": "14N", "quadrupole_coupling_size_MHz": 5.17, "highest_NQR_line_MHz": 3.92}}}, "structure": {"cell": {"a": 6.849, "b": 6.975, "c": 15.209, "alpha": 77.68, "beta": 82.96, "gamma": 70.93}, "sites": [["C", "2i", 0.0055, 0.1166, 0.3457], ["C", "2i", 0.026, 0.3058, 0.8506], ["C", "2i", 0.0309, 0.7053, 0.5322], ["C", "2i", 0.0289, 0.6536, 0.2377], ["C", "2i", 0.0732, 0.725, 0.983], ["C", "2i", 0.0919, 0.147, 0.418], ["C", "2i", 0.125, 0.6787, 0.0781], ["C", "2i", 0.1918, 0.1454, 0.1189], ["C", "2i", 0.1935, 0.7617, 0.6759], ["C", "2i", 0.229, 0.5929, 0.558], ["C", "2i", 0.2377, 0.5942, 0.2569], ["C", "2i", 0.3033, 0.0245, 0.4389], ["C", "2i", 0.3327, 0.6186, 0.0979], ["C", "2i", 0.3895, 0.5761, 0.1858], ["C", "2i", 0.4242, 0.0837, 0.1177], ["C", "2i", 0.4963, 0.0254, 0.2132], ["H", "2i", 0.0262, 0.3189, 0.5264], ["H", "2i", 0.0877, 0.3337, 0.7069], ["H", "2i", 0.0925, 0.0003, 0.3065], ["H", "2i", 0.1189, 0.2766, 0.1529], ["H", "2i", 0.1328, 0.0184, 0.1522], ["H", "2i", 0.187, 0.2621, 0.8652], ["H", "2i", 0.2609, 0.7783, 0.7336], ["H", "2i", 0.3262, 0.4755, 0.521], ["H", "2i", 0.3376, 1.0022, 0.7878], ["H", "2i", 0.3797, 0.8963, 0.4035], ["H", "2i", 0.4194, 0.1497, 0.2509], ["H", "2i", 0.4517, 0.606, 0.0438], ["H", "2i", 0.4393, 0.4988, 0.3495], ["H", "2i", 0.4771, 0.212, 0.0812], ["H", "2i", 0.4633, 0.8853, 0.2499], ["H", "2i", 0.4928, 0.955, 0.0818], ["H", "2i", 0.4482, 0.4697, 0.801], ["O", "2i", 0.1318, 0.2034, 0.0268], ["O", "2i", 0.2001, 0.7032, 0.9194], ["O", "2i", 0.2845, 0.5587, 0.3433], ["N", "2i", 0.3097, 0.6181, 0.6292], ["N", "2i", 0.4, 0.067, 0.4958]], "relaxed_in": "r²SCAN+rVV10", "starting_structure": "a measured one from the Crystallography Open Database"}, "ground_state": {"method": "r²SCAN+rVV10", "program": "dft", "energy_above_hull_meV_per_atom": 197, "magnetic_order": "none"}, "notes_on_the_results": {"notes": ["By Löwdin's projections, N1's p orbital along the axis of Vzz holds 1.56 electrons, and the two across it 1.17 each on average; N2's p orbital along the axis of Vzz holds 1.56 electrons, and the two across it 1.08 each on average. These counts move charge from anions to cations, so they compare only between sites with like neighbours, and to about 0.03 electron. In our tests such counts followed large changes of a gradient, but not always those of about 10%.", "Where the asymmetry is near 1, Vzz's sign and axis say little.", "The remaining notes are on the crystal's structure and ground state.", "Its volume ends 9% smaller than in the measured structure from which it began. The calculation leaves out thermal and zero-point expansion.", "In our tests on crystals of molecules, so narrow a gap in r²SCAN+rVV10 was typically 25 to 40% narrower than HSE06's, which may itself be too narrow."]}, "run_times": {"this_property": ["r²SCAN+rVV10 single point with electric field gradients (76 atoms, 60 k-points): 27 s on 16 vCPUs (AMD EPYC).", "r²SCAN+rVV10 single point (76 atoms, 60 k-points): 48 s on 16 vCPUs (AMD EPYC).", "Together these used 20 vCPU-minutes."]}}